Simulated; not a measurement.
{"formula": "FeCo5Ir6", "space_group": "P2/m", "property": "Bader charges", "method": {"name": "r²SCAN, with Bader's analysis of the density", "program": "our DFT code", "known_error": "In our tests on over 100 crystals, our DFT code's and VASP's mean charges of an element differed by 0.01 e in the median, and by about 0.3 e at most, in perchlorates, where our DFT code's match a calculation with all the electrons."}, "notes": ["A Bader charge is not an oxidation state: in a salt it's usually smaller, and in an alloy it also counts how the atoms share the space.", "Our own script averages the atoms' charges, and gives any maximum of the density on a bond between two like atoms of a non-metal or metalloid to those atoms.", "Electrons between the atoms, as in an electride, count as an atom's unless the density has a maximum there.", "The values leave out spin–orbit coupling.", "The remaining notes are on the crystal's structure and ground state.", "r²SCAN puts the magnetic metals Cr, Fe and Co too low in energy beside many of their compounds, so one that has been made can seem unstable, most of all where that element is among its competing phases.", "r²SCAN can give a metal moments that are too large, or that the real one lacks, and can choose the wrong order."], "values": {"mean_charges_e": {"Fe": 0.79, "Co": 0.48, "Ir": -0.53}, "mean_basin_volumes_Å3": {"Fe": 9.1, "Co": 9.5, "Ir": 16.1}}, "structure": {"cell": {"a": 4.425, "b": 5.394, "c": 6.437, "beta": 94.55}, "sites": [["Fe", "1a", 0, 0, 0], ["Co", "1b", 0, 0.5, 0], ["Co", "2m", 0.3399, 0, 0.6621], ["Co", "2n", 0.3338, 0.5, 0.6696], ["Ir", "2j", 0.5, 0.2503, 0], ["Ir", "4o", 0.166, 0.2507, 0.3339]], "relaxed_in": "r²SCAN", "starting_structure": "a calculated one from the Alexandria database"}, "ground_state": {"method": "r²SCAN", "program": "our DFT code", "energy_above_hull_meV_per_atom": 74, "magnetic_order": "antiferromagnetic"}, "run_times": {"this_property": ["Our DFT code, r²SCAN single point with Bader charges (24 atoms, 288 k-points, spin-polarised): 5.0 min on 16 vCPUs (Intel Xeon)."]}}